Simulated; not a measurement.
{"formula": "C16H14BaO8", "space_group": "C2/c", "property": "refractive index and optical absorption", "method": {"name": "r²SCAN+rVV10 by independent particles, moved to HSE06's gap, without excitons, local fields, phonons or spin–orbit coupling", "program": "dft", "known_error": "In our tests on 54 crystals with direct gaps over 1.2 eV, it missed the refractive index measured below the gap by 3% on average, while Abbe numbers were about a quarter too high, and absorption near the edge was often only half the measured."}, "notes": ["Local fields would lower the index and the absorption most for light polarised perpendicular to its chains.", "Coordinates of k are in the reciprocal axes of the conventional cell.", "The remaining notes are on the crystal's structure and ground state.", "The gap in r²SCAN+rVV10 is typically 20 to 30% too narrow, by our tests."], "caution": "The crystal's structure or ground state is in some doubt; see the notes after the results.", "values": {"refractive_index_at_long_wavelengths": 1.73, "electronic_permittivity": 2.98, "refractive_index_at_589_nm": 1.77, "refractive_index_at_589_nm_by_polarisation": {"at 48° from c": 1.54, "along b": 1.83, "at 37° from a": 1.92}, "birefringence_at_long_wavelengths": 0.34, "birefringence_at_589_nm": 0.383, "abbe_number": 21, "onset_of_direct_absorption_at_1_per_μm_eV": 4.22, "onset_above_band_gap_eV": 0.03, "onset_of_direct_absorption_at_10_per_μm_eV": 4.39, "direct_absorption_at_589_nm_per_μm": 0, "efficiency_of_an_ideal_solar_cell_0.5_μm_thick_by_direct_absorption_percent": 0.0}, "structure": {"cell": {"a": 17.111, "b": 11.574, "c": 8.37, "beta": 100.66}, "sites": [["Ba", "4e", 0, 0.0698, 0.25], ["H", "8f", 0.034, 0.3216, 0.0388], ["H", "8f", 0.0759, 0.4734, 0.5835], ["H", "8f", 0.0955, 0.1891, 0.569], ["H", "8f", 0.1352, 0.2354, 0.4264], ["H", "8f", 0.1953, 0.4024, 0.4863], ["H", "8f", 0.2423, 0.1533, 0.7901], ["H", "8f", 0.2291, 0.0351, 0.1622], ["C", "8f", 0.0858, 0.3538, -0.0046], ["C", "8f", 0.0991, 0.1568, 0.8812], ["C", "8f", 0.1091, 0.4686, 0.0192], ["C", "8f", 0.1276, 0.279, 0.9112], ["C", "8f", 0.1756, 0.5094, 0.9628], ["C", "8f", 0.1937, 0.3211, 0.8509], ["C", "8f", 0.2177, 0.4359, 0.8793], ["C", "8f", 0.2434, 0.2469, 0.7678], ["O", "8f", 0.0694, 0.1059, 0.9886], ["O", "8f", 0.0844, 0.2258, 0.4611], ["O", "8f", 0.1052, 0.1109, 0.7466], ["O", "8f", 0.2141, 0.2127, 0.3203]], "relaxed_in": "r²SCAN+rVV10", "starting_structure": "a measured one from the Crystallography Open Database"}, "ground_state": {"method": "r²SCAN+rVV10", "program": "dft", "energy_above_hull_meV_per_atom": 186, "magnetic_order": "none"}, "notes_on_the_results": {"notes": ["Every transition is moved up by 0.99 eV, which makes the least direct gap 4.21 eV, as in HSE06. The band gap in HSE06 is 4.19 eV, and without phonons nothing is absorbed between the two.", "The transition across r²SCAN+rVV10's least direct gap, at a point near k = (0.5, 0, 0.25), is weak: its Kane energy 2|p|²/m is 0.06 eV, as a mean over polarisations. That is summed over the 2 transitions within about 0.03 eV of the lowest. The first transition at that point whose mean Kane energy is 1 eV or more lies 1.05 eV higher.", "Some polarisation reaches 1 per μm at 4.21 eV, and at 4.33 eV all of them do, a spread of 0.12 eV. The first polarisation lies at 25° from a and the last at 49° from c, 76° apart.", "Up to 11 eV, the mean ε₂, smoothed by 0.1 eV, has peaks of 2.7 at 4.9 eV, 3.5 at 5.4 eV, 1.6 at 7.6 eV and 1.5 at 8.5 eV.", "The onsets share the error of HSE06's gap. In our tests on crystals other than halides to which it gave 4 to 6 eV, HSE06 missed 14 measured band gaps by 0.4 eV on average, nearly always too narrow, and 28 edges of absorption by as much, either way.", "The remaining notes are on the crystal's structure and ground state.", "Its volume ends 9% smaller and its cell's a ends 7% shorter than in the measured structure from which it began. The calculation leaves out thermal and zero-point expansion."]}, "run_times": {"this_property": ["HSE06 single point with band energies (78 atoms, 9 k-points, bands at 7 k-points): 45 s on 32 vCPUs (AMD EPYC).", "r²SCAN+rVV10 single point with independent-particle optics (78 atoms, 24 k-points, 12-point k-mesh for the optics, 339 bands, k·p interpolation between the k-points): 53 s on 16 vCPUs (AMD EPYC).", "r²SCAN+rVV10 single point with independent-particle optics (78 atoms, 24 k-points, 1 k-point for the optics, 120 empty bands): 41 s on 16 vCPUs (AMD EPYC).", "Together these used 49 vCPU-minutes."]}}